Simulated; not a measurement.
{"formula": "BaAl2Ti2O8", "space_group": "P-3", "property": "dielectric response", "method": {"name": "r²SCAN perturbation theory, at 0 K", "program": "dft", "known_error": "In our tests against measurements, in r²SCAN, electronic permittivities under 5, in transition metals' compounds, were typically 10% off (4 crystals), and static ones under 20 were 4% off (85, mostly measured at room temperature)."}, "notes": ["The indices and the reflectance, at normal incidence, hold well below the gap and above the vibrations, and the polarisability is by Clausius and Mossotti's relation. A single permittivity is a mean over directions, and the single index and the reflectance follow from the mean electronic permittivity. The principal indices are listed lowest first, and the birefringence is their spread.", "Tensors have x along a and y in the plane of a and b, and a Born tensor is that of the atom at its site's listed position, with a row for each direction of the field. An element's sites are numbered in the structure's order.", "The listed frequencies are harmonic, at Γ and transverse, with each degenerate set given once. Stability away from Γ wasn't calculated.", "The remaining notes are on the crystal's structure and ground state.", "In a wide-gap oxide of Ti, V, Nb, Ta, Mo or W, the gap in r²SCAN is typically 0 to 15% below the measured edge of absorption, by our tests."], "values": {"static_permittivity": 7.65, "electronic_permittivity": 2.9, "ionic_permittivity": 4.75, "refractive_index": 1.7, "principal_refractive_indices": [1.702, 1.702, 1.707], "birefringence": 0.004, "reflectance_below_the_gap": 0.068, "electronic_polarisability_Å3_per_formula_unit": 19.7, "static_permittivity_tensor": [[8.1, 0, 0], [0, 8.1, 0], [0, 0, 6.77]], "electronic_permittivity_tensor": [[2.9, 0, 0], [0, 2.9, 0], [0, 0, 2.91]], "born_charges_e": [{"site": "Ba", "mean": 2.79, "tensor": [[2.72, -0.21, 0], [0.21, 2.72, 0], [0, 0, 2.93]]}, {"site": "Al", "mean": 2.96, "tensor": [[3.04, 0.32, 0], [-0.32, 3.04, 0], [0, 0, 2.81]]}, {"site": "Ti", "mean": 3.43, "tensor": [[3.38, -0.05, 0], [0.05, 3.38, 0], [0, 0, 3.51]]}, {"site": "O1", "mean": -1.78, "tensor": [[-0.97, -0.03, 0], [0.03, -0.97, 0], [0, 0, -3.39]]}, {"site": "O2", "mean": -2.0, "tensor": [[-2.92, -0.59, 0.51], [-0.51, -1.62, -0.13], [0.5, -0.24, -1.47]]}], "infrared_active_frequencies_cm-1": [88, 116, 181, 206, 275, 367, 474, 533, 601, 747, 852, 1013], "permittivity_that_each_adds": [1.97, 0.76, 0.05, 0.0, 0.07, 0.5, 0.1, 0.26, 0.14, 0.74, 0.02, 0.15], "other_optical_frequencies_cm-1": [84, 166, 207, 214, 318, 373, 386, 615, 678, 747, 812, 950], "highest_polar_longitudinal_frequency_cm-1": 1100}, "structure": {"cell": {"a": 5.543, "c": 7.996}, "sites": [["Ba", "1a", 0, 0, 0], ["Al", "2d", "1/3", "2/3", 0.2791], ["Ti", "2d", "1/3", "2/3", 0.716], ["O", "2d", "1/3", "2/3", 0.4961], ["O", "6g", 0.0062, 0.4122, 0.2012]], "relaxed_in": "r²SCAN", "starting_structure": "a calculated one, made by putting other elements into a structure from the Materials Project or the Crystallography Open Database and relaxing it with the learned potential PET-OMat"}, "ground_state": {"method": "r²SCAN", "program": "dft", "energy_above_hull_meV_per_atom": 60, "magnetic_order": "none"}, "notes_on_the_results": {"notes": ["Of the 4.75 that the ions add to the mean permittivity, 1.97 comes from the vibration at 88 cm⁻¹ (kinetic energy 66% Ba, 19% O and 10% Ti), 0.76 from that at 116 cm⁻¹ (61% Ba and 27% O) and 0.74 from that at 747 cm⁻¹ (75% O and 15% Al). The polar vibrations' mean frequency, weighted by what each adds and taken over inverse squares, is 121 cm⁻¹.", "The lowest optical vibration's kinetic energy is 51% O, 32% Ti and 17% Al, and the highest one's 84% O.", "The structure's symmetry forbids piezoelectricity."]}, "run_times": {"this_property": ["r²SCAN DFPT Γ-point phonons, permittivity and Born charges with their ground state (13 atoms, 48 k-points, further k-points of its own for the field's response): 76 s on 4 vCPUs (Intel Xeon 6975P-C)."]}}